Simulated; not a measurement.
{"defect": "a dangling bond on Si, backed by three O", "passivant": "B in place of the Si", "place": "3.1 Å into the amorphous SiO₂ from interface 1, Si(001) under SiO₂", "stack": "SiO₂ on Si(001)", "series": ["one dangling bond's passivants (at H139, a dangling bond on Si, backed by three O) in a stack of SiO₂ on Si(001), by the passivant", "B in place of the Si on the dangling bonds in a stack of SiO₂ on Si(001)"], "model": "The clean cell has 258 atoms and is 12.2 × 12.2 Å in the plane. It repeats 18 Å of Si and 12 Å of amorphous SiO₂, with no vacuum. In the plane the Si has r²SCAN's lattice constant (a = 5.444 Å). The film is one small, fully bonded network of about 2.3 g/cm³, which stands in for the glass. The channel's atoms with one, two and three bonds to O number 2, 6 and 2 at interface 1, and 4, 5 and 2 at interface 2. The cell is one of 48 networks that were annealed by switching bonds under a model of springs, with six H atoms on chosen sorts of site. The learned potential PET-MAD relaxed the lowest, and r²SCAN chose among eight for a low energy, a clean gap, a small field in the channel and a usual density. The cell was aged until 47 anneals and pushes with PET-MAD proposed nothing that r²SCAN put 0.01 eV lower. r²SCAN then relaxed its atoms and its period. A real interface has many local structures, and this is only one.", "method": "Plane-wave PAW DFT in our DFT code, with waves that fade out about a cutoff of 510 eV and end at 561, the one k-point (¼, ¼, ¼) and 0.01 eV of Gaussian smearing. The meta-GGA r²SCAN and the screened hybrid HSE06 each relaxed all the atoms, at a fixed lattice. The learned potential PET-MAD, which knows no charge, relaxed 12 starts of the bare defect and 14 with the passivant, and proposed their forms. Rough neutral single points, and then the relaxed states' orbitals, suggested which charges could be stable with the Fermi level between about -1.6 and 2.7 eV on HSE06's scale below. No charge past ±4 was tried, nor past ±2 in a cell that differs from the clean one only by an O atom or an added H. r²SCAN relaxed the likeliest forms, and any that were built by rule, with the charge +1, 0 or −1 when bare and 0 or −2 with the passivant. HSE06 relaxed the lowest of them, and further starts. Each charge's lowest state was then solved again with a free spin and a search for lower electronic states. A charge counts only if it stays at the defect, and its periodic images are removed by this study's own solution of Komsa and Pasquarello's model for layered dielectrics. The single points are only of the charges that HSE06 holds. So small a cell can't show a shallow level. A layer's band edges are calculated apart, in the same functional on a k-mesh, and lined up by the potential at its inner atoms. They are the bulk material's, and lack a thin layer's confinement, though a monolayer's are those of the lone sheet. A crystal's have r²SCAN's shift from spin–orbit coupling, which nothing else has, and a glass's lie in the tails of its bands. No energy has vibrations or temperature.", "known_errors": "Against 10 measured activation energies of H₂'s reaction with dangling bonds and of the H's loss, with zero-point terms, HSE06 was 0.35 eV off on average (16% of their size). That missed our marks, but beat predicting no change between like cases. The others' mean misses were: HISS 0.36 eV (17%), r²SCAN 0.39 eV (18%). At the Si and Ge of a channel, its barriers counted from H₂ in the gas were on average 0.33 eV too low (21%), and its energies to free an H atom 0.48 eV too high (18%). Some of the measured barriers count from H₂ dissolved in the oxide, which could move that first error by 0.1 eV (6%) either way. Those are all in Si, SiGe, SiC or SiO₂, and no other material's, passivant's or step's energy was checked. r²SCAN's anharmonic X–H stretches were on average 2.6% from 12 measured ones, some of them on free surfaces. That failed our check, as it did no better between like cases than predicting no change. Against 10 measured levels of dangling bonds at Si and SiC under SiO₂, HSE06 was 0.58 eV off on average (28% of the gap). That failed our check, as it did no better between like cases than predicting no change. On Si its +1/0 levels were on average 0.31 eV too low (28%), and its 0/−1 levels 0.13 eV too high (12%). On SiC those of a C adatom over a second-layer C, which may not be the measured centre, were 2.01 eV too high (62%). Against 46 measured levels of main-group defects in bulk crystals, placed in the middle of such stacks' channels, HSE06 gave a value for 43, and was 0.13 eV off on average (7% of the gap). That missed our marks, but beat predicting no change between like cases. Against 24 measured levels of transition metals placed likewise, HSE06 was 0.18 eV off on average (13% of the gap). That passed our check. Against 9 measured levels in insulators, which are less surely assigned, HSE06 gave a value for 7, and was 0.54 eV off on average (8% of the insulator's calculated gap), mostly too low. That missed our marks, but beat predicting no change between like cases. Against 36 measured valence offsets at insulators, HSE06 was 0.73 eV off on average (36% of their size), mostly too low. That missed our marks, but beat predicting no change between like cases. HSE06's isotropic hyperfine couplings were a median of 22% from 9 measured ones. That missed our marks, but beat predicting no change between like cases. This stack's HSE06 barrier for holes from Si into amorphous SiO₂, as a mean over its interfaces, is 0.74 eV (17%) under the median of 4 laboratories' measurements. This stack's HSE06 barrier for electrons from the valence edge of Si into amorphous SiO₂, as a mean over its interfaces, is 0.49 eV (12%) under the median of 2 laboratories' measurements. A 4×4 k-mesh moved r²SCAN's formation energies of seven defects by up to 0.03 eV (about 1%) in a stack on Si that is 12 Å wide, and a Si vacancy's by 0.18 eV (about 5%) in one of 11 Å. The search for forms had one round unless the method says two, and it can miss a lower one, above all in a glass. After one round, a harder search put some charge over 0.1 eV lower in r²SCAN in 18 of 70 random defects, by 0.55 eV on average (19% of those formation energies) and up to 1.3. After two, a third round did so in 8 of 50 others, by 0.47 eV on average (23% of those formation energies) and up to 1.0. A state with fewer than two unpaired electrons had our DFT code's light search for lower electronic states, and its standard one lowered none of 180 such states. In 139 defects, VASP's r²SCAN levels on the same structures differed by 0.02 eV on average (0.8% of the first layer's HSE06 gap). In 73 cases drawn at random, a wider search from another seed found a passivated form over 0.1 eV lower in r²SCAN for 21, by up to 3.44 eV (74% of its binding energy). In 69 cases, VASP's r²SCAN binding energy on the same structures differed by 0.03 eV on average (0.5%).", "notes": ["Bare: The defect may have further levels in its own layer's wider gap, since a charge whose orbital lies in the bands of Si can't be kept on it here.", "Bare: At a level outside the gap of Si, one of the two charges would in time give its carrier to those bands. It stays at the defect here, since this thin cell's gap is wider or its own atoms hold it.", "With the passivant: Other charges were tried only in r²SCAN, which gave none that HSE06 took up. This cell can't show a shallow level.", "With the passivant: The defect may have further levels in its own layer's wider gap, since a charge whose orbital lies in the bands of Si can't be kept on it here."], "conventions": "Edges, levels and orbitals count from each functional's own valence edge of Si, where that layer comes nearest to the bare defect. A built-in field makes that edge vary with depth, which moves any energy that changes the charge. A binding energy is what it takes to remove the passivant, and a reaction energy is negative where passivation gives energy off. A solid element has its r²SCAN structure, a dense k-mesh, and no spin unless it's Cr, Mn, Fe, Co or Ni. An energy at an edge or at mid-gap has the Fermi level there in Si, and each defect in its lowest held charge. Atoms keep their numbers in the clean stack, added ones follow those, and z runs across the layers. Each near atom is at its periodic image nearest the defect, so a bond may cross the cell's edge. An IAO charge is an atom's charge in our DFT code's intrinsic atomic orbitals.", "band_edges_eV": {"HSE06": {"Si": {"valence": 0.0, "conduction": 1.13}, "amorphous SiO₂": {"valence": -3.65, "conduction": 3.82}}, "HISS": {"Si": {"valence": 0.0, "conduction": 1.41}, "amorphous SiO₂": {"valence": -4.15, "conduction": 4.39}}, "TASK": {"Si": {"valence": 0.0, "conduction": 1.0}, "amorphous SiO₂": {"valence": -3.45, "conduction": 5.05}}, "r²SCAN": {"Si": {"valence": 0.0, "conduction": 0.76}, "amorphous SiO₂": {"valence": -3.07, "conduction": 3.3}}, "G₀W₀ from HSE06, in the bulk crystal, on HSE06's scale, with no like correction to the defect's levels": {"known_error": "G₀W₀'s edges aren't shown to be better than the hybrids'. It has no vertex terms or vibrations, its gap of Si is 1.41 eV, or 26% over the 1.12 measured at room temperature, and a start from r²SCAN made seven crystals' gaps 6 to 15% narrower.", "Si": {"valence": -0.55, "conduction": 0.86}}}, "reaction_energy_at_mid-gap_eV": {"exchanging atoms with α-rhombohedral B and Si": {"HSE06": -1.31, "HISS": -1.23, "r²SCAN": -1.13}}, "effect on the gap of Si": {"bare, it has a deep level in the gap; with the passivant, it is neutral across the gap": ["HSE06", "HISS"], "bare, it is neutral across the gap; with the passivant, it is neutral across the gap": ["r²SCAN"]}, "lowest_held_charges_as_the_Fermi_level_rises_through_that_gap": {"bare": {"HSE06": ["+1", "0"], "HISS": ["+1", "0"], "TASK": ["0"], "r²SCAN": ["0"]}, "passivated": {"HSE06": ["0"], "HISS": ["0"], "r²SCAN": ["0"]}}, "charge_transition_levels_eV": {"bare": {"+1/0": {"HSE06": 0.26, "HISS": 0.43, "TASK": -0.47, "r²SCAN": -0.15}, "0/−1": {"HSE06": 1.52, "HISS": 1.89, "TASK": 1.5, "r²SCAN": 1.3}}, "passivated": "No deep level was found."}, "agreement_of_the_functionals": {"all_give_the_reaction_with_the_elements_one_sign": true, "all_give_one_effect_on_the_gap": false}, "bare_at_mid-gap_in_HSE06": [{"charge": "0", "net_spin_moment_mu_B": 1, "atoms": [{"atom": "Si138", "bonds_angstrom": {"O241": 1.62, "O177": 1.626, "O176": 1.65}, "bond_angles_degrees": [107.8, 108.0, 110.8], "iao_charge": 1.4, "iao_charge_in_the_clean_stack": 1.56}], "largest_move_of_a_host_atom_angstrom": {"within 5 Å": 0.02, "beyond": 0.01}, "hirshfeld_spins": {"Si138": 0.72}, "hyperfine_couplings_MHz": [{"atom": "Si138", "isotope": "Si-29", "isotropic": -1276.7, "principal_values": [-1395.9, -1217.4, -1216.9]}, {"atom": "O241", "isotope": "O-17", "isotropic": -103.3, "principal_values": [-119.1, -96.1, -94.8]}, {"atom": "O177", "isotope": "O-17", "isotropic": -98.4, "principal_values": [-112.1, -92.1, -91.0]}, {"atom": "O176", "isotope": "O-17", "isotropic": -78.4, "principal_values": [-100.7, -67.8, -66.8]}], "localised_orbitals": [{"eV": -0.97, "spin": "up", "filling": 1.0, "share_on_the_near_atoms": 0.77, "largest_shares": {"Si138": 0.51, "O176": 0.08}}], "included_correction_for_periodic_images_eV": 0.0}], "passivated_in_HSE06": [{"charge": "0", "net_spin_moment_mu_B": 0, "atoms": [{"atom": "B259", "bonds_angstrom": {"O241": 1.364, "O177": 1.369, "O176": 1.374}, "bond_angles_degrees": [119.5, 119.6, 120.9], "iao_charge": 0.73}], "new_bonds_angstrom": {"O176–B259": 1.37, "O177–B259": 1.37, "O241–B259": 1.36}, "largest_move_of_a_host_atom_angstrom": {"within 5 Å": 0.28, "beyond": 0.08}, "included_correction_for_periodic_images_eV": 0.0, "near_atoms_angstrom": {"B259": [0.0, 0.0, 0.0], "O241": [0.18, -1.29, 0.41], "O177": [-0.48, 0.93, 0.88], "O176": [0.3, 0.38, -1.29], "Si157": [0.32, 1.79, 1.99], "Si148": [0.53, 1.88, -1.95], "Si167": [1.12, -2.23, 1.33], "O208": [1.88, 1.79, 1.51], "O232": [1.55, 2.69, -0.98], "O253": [2.64, -1.74, 1.08], "O207": [-0.88, 2.7, -1.95], "O258": [0.16, 1.11, 3.45], "Si145": [2.51, 2.69, 0.32], "O192": [0.89, -2.1, 2.94], "O220": [-0.19, 3.31, 1.91], "H141": [-1.73, -3.47, -0.19], "O252": [0.85, -3.76, 0.92]}}], "charges_tried_and_not_held_with_the_passivant": {"r²SCAN": {"−2": "an electron lay in the stack's own empty states, wholly or in part"}}, "run_times": ["r²SCAN relaxation in our DFT code, 10 runs (257 to 258 atoms): 66 to 750 s each on 16 vCPUs (AMD EPYC, Intel Xeon).", "search of the defect's forms with the learned potential PET-MAD, 2 runs (257 atoms): 223 to 234 s each on 16 vCPUs (AMD EPYC, Intel Xeon).", "r²SCAN single point with a search for lower states in our DFT code, 5 runs (257 to 258 atoms): 104 to 287 s each on 16 vCPUs (AMD EPYC, AMD EPYC 9755).", "r²SCAN rough single points on the proposed forms in our DFT code, 4 runs (257 atoms): 17 to 116 s each on 16 vCPUs (AMD EPYC).", "HSE06 relaxation in our DFT code (258 atoms): 20 s on one H100.", "HSE06 single point with a search for lower states in our DFT code, 4 runs (257 to 258 atoms): 34 to 40 s each on one H200.", "HSE06 relaxation in our DFT code, 3 runs (257 atoms): 20 to 23 s each on one H200.", "HISS single point with a search for lower states in our DFT code, 4 runs (257 to 258 atoms): 52 to 60 s each on one H200.", "TASK single point with a search for lower states in our DFT code, 2 runs (257 atoms): 14 to 22 s each on one H200.", "TASK single point with a search for lower states in our DFT code, 2 runs (257 to 258 atoms): 103 to 149 s each on 16 vCPUs (AMD EPYC).", "HSE06 relaxation in our DFT code (257 atoms): 666 s on 16 vCPUs (Intel Xeon Platinum 8488C).", "HSE06 single point with a search for lower states in our DFT code (257 atoms): 1,273 s on 32 vCPUs (AMD EPYC 9755).", "HISS single point with a search for lower states in our DFT code (257 atoms): 1,154 s on 32 vCPUs (Intel Xeon)."]}